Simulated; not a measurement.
{"formula": "K2Ce2InS6", "space_group": "C2/m", "property": "relaxed structure and formation energy", "method": {"name": "r²SCAN+rVV10", "program": "dft", "known_error": "On compounds with a large volume per atom in our tests, it missed measured formation enthalpies by 0.06 eV per atom and volumes by 1.7% on average. Its competing phases and elements may have used any of our builds. Put on one zero, their energies agreed within 0.13 meV per atom in nine of ten, but about one magnetic run in fifty ended in another state."}, "notes": ["A learned potential took the relaxation's first steps, and DFT finished it. No distortion of lower symmetry was looked for, except any that an order of spins or orbitals brings, so the crystal may be unstable against one.", "The hull is built from a list of measured and predicted phases of these elements, in the same method. Most of those were relaxed by a learned potential and then loosely by DFT, which in a few left the potential's cell as it was.", "The states at the Fermi level are averaged over about 0.1 eV.", "A label such as S1 counts that element's sites, in the structure's order.", "The formation energy is relative to bcc K, fcc Ce, fcc In and orthorhombic S₈.", "Our list of phases has no other structure of this formula, so none was compared.", "r²SCAN leaves the 4f electron of trivalent Ce at the Fermi level, which can make an insulator a metal. A partly filled 4f shell has several states in r²SCAN, and a calculation can end in one that is up to 0.1 eV per atom above the lowest.", "r²SCAN+rVV10 can give a metal moments that are too large, or that the real one lacks, and can choose the wrong order.", "The moment on Ce is the spin alone, without the orbital moment, which opposes the spin and is usually larger."], "caution": "Some of these results are doubtful; see the notes after them.", "values": {"formation_energy_eV_per_atom": -1.702, "energy_above_hull_meV_per_atom": 72, "cohesive_energy_eV_per_atom": 4.58, "band_gap_eV": 0.0, "states_at_fermi_level_per_eV_per_atom": 0.94, "unenhanced_sommerfeld_coefficient_mJ_per_K2_per_mol_of_atoms": 2.21, "density_g_per_cm3": 3.56, "volume_Å3_per_atom": 28.25, "magnetic_order": "ferromagnetic", "kind_of_order_is_decided_in_this_method": false, "net_moment_μB_per_formula_unit": 1.0, "dimensions_of_bonding": 3, "is_polar": false, "nearest_neighbours_Å": {"In–S": 2.62, "Ce–S": 2.77, "K–S": 3.18}, "neighbours": {"K": "6 S (2 at 3.18, 2 at 3.19 and 2 at 3.24 Å) [KS₆ octahedron, angles 74 to 105°]", "Ce": "6 S (2 at 2.77, 2 at 2.78 and 2 at 2.80 Å) [CeS₆ octahedron, angles 83 to 96°]", "In": "6 S (2 at 2.62 and 4 at 2.72 Å) [InS₆ octahedron]", "S1": "1 In at 2.62 Å, 2 Ce at 2.80 Å and 2 K at 3.19 Å", "S2": "1 In at 2.72 Å, 2 Ce at 2.77 and 2.78 Å and 2 K at 3.18 and 3.24 Å"}, "lowest_mixture_of_other_formulas": [{"formula": "KInS2", "space_group": "C2/c", "share_of_atoms": 0.364, "formation_energy_eV_per_atom": -1.162, "structure_is_from": "the Materials Project"}, {"formula": "KCeS2", "space_group": "R-3m", "share_of_atoms": 0.312, "formation_energy_eV_per_atom": -2.144, "structure_is_from": "the Materials Project"}, {"formula": "Ce3S5", "space_group": "Pnma", "share_of_atoms": 0.208, "formation_energy_eV_per_atom": -2.321, "structure_is_by_analogy": true}, {"formula": "KCe2S6", "space_group": "Immm", "share_of_atoms": 0.117, "formation_energy_eV_per_atom": -1.72, "structure_is_by_analogy": true}], "energy_above_that_mixture_meV_per_atom": 72}, "structure": {"cell": {"a": 6.96, "b": 12.03, "c": 7.768, "beta": 107.14}, "sites": [["K", "4g", 0, 0.1671, 0], ["Ce", "4h", 0, 0.3334, 0.5], ["In", "2c", 0, 0, 0.5], ["S", "4i", 0.248, 0, 0.3027], ["S", "8j", 0.2287, 0.1635, 0.701]], "relaxed_in": "r²SCAN+rVV10", "before_relaxation": {"source": "a calculated one from the Alexandria database", "space_group": "C2/m", "cell": {"a": 7.005, "b": 12.173, "c": 7.885, "beta": 106.75}, "sites": [["K", "4g", 0, 0.1659, 0], ["Ce", "4h", 0, 0.3334, 0.5], ["In", "2c", 0, 0, 0.5], ["S", "4i", 0.2496, 0, 0.3064], ["S", "8j", 0.2277, 0.1655, 0.6977]]}}, "notes_on_the_results": {"notes": ["Through its 6 S, Ce shares edges with 3 Ce and 3 In. Through its 6 S, In shares edges with 6 Ce. That count leaves out K.", "The magnetic order is undecided, since the lowest states are too close to rank with confidence.", "Any gap is under 0.05 eV. Its Fermi level lies less than 0.1 eV above a gap of about 1.3 eV, with 1 electron between them for every 11 atoms, and less than 0.1 eV below a gap of about 0.6 eV, with 1 hole between them for every 11 atoms."]}, "run_times": {"relaxation_and_ground_state": ["The learned potential PET-MAD, first guess at the structure, which DFT may not use (11 atoms): 10 s on 4 vCPUs (Intel Xeon).", "r²SCAN+rVV10 single point (11 atoms, 30 k-points, spin-polarised): 2.2 min on 4 vCPUs (Intel Xeon).", "r²SCAN+rVV10 single point, 8 runs (spin-polarised): from 18 s (11 atoms, 192 k-points, light settings) to 2.5 min (11 atoms, 294 k-points) on 16 vCPUs, summing to 9.5 min.", "r²SCAN+rVV10 relaxation (11 atoms, 135 k-points, spin-polarised, 5 steps): 3.0 min on 16 vCPUs (Intel Xeon).", "r²SCAN+rVV10 single point, 13 runs: from 11 s (11 atoms, 180 k-points, light settings) to 2.3 min (44 atoms, 84 k-points, spin-polarised) on 16 vCPUs (Intel Xeon), summing to 12 min.", "r²SCAN+rVV10 single point with band energies, 2 runs (11 atoms, 336 k-points, spin-polarised): 2.4 min (bands at 55 k-points) and 3.1 min (bands at 226 k-points) on 16 vCPUs (Intel Xeon).", "Together these used 8.1 vCPU-hours."]}}